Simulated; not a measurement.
{"formula": "Y2AlSi", "space_group": "Amm2", "property": "magnetic ground state among collinear orders", "method": {"name": "r²SCAN", "program": "dft", "known_error": "On metals with no moment on V to Ni or in an f shell in our tests, it told rightly whether a magnet has a net moment or is an antiferromagnet in 4 of 7, gave moments to 7 of 18 that have no magnetic order, and made weak magnets' moments several times too large. Its competing phases and elements may have used any of our builds. Put on one zero, their energies agreed within 0.13 meV per atom in nine of ten, but about one magnetic run in fifty ended in another state."}, "notes": ["The moments are spins alone, and a site's is that within a sphere whose radius is about 0.4 of its atom's shortest bond.", "A label such as Y1 counts that element's sites, in the structure's order."], "caution": "Some of these results are doubtful; see the notes after them.", "values": {"magnetic_order": "antiferromagnetic", "kind_of_order_is_decided_in_this_method": true, "net_moment_μB_per_formula_unit": 0.0, "site_moments_μB": {"Y1": [0.12, -0.12], "Y2": [0.1, -0.1]}, "list_of_orders": [{"order": "the ground state's order", "energy_meV_per_magnetic_atom": -10.3}, {"order": "no moments", "energy_meV_per_magnetic_atom": 0}]}, "structure": {"cell": {"a": 3.987, "b": 4.327, "c": 10.883}, "sites": [["Y", "2a", 0, 0, 0], ["Y", "2b", 0.5, 0, 0.2839], ["Al", "2a", 0, 0, 0.7117], ["Si", "2b", 0.5, 0, 0.5677]], "relaxed_in": "r²SCAN", "starting_structure": "a calculated one from the Open Quantum Materials Database"}, "ground_state": {"method": "r²SCAN", "program": "dft", "energy_above_hull_meV_per_atom": 0}, "notes_on_the_results": {"notes": ["By their coarse meshes of k-points, the list's energies can be several meV off.", "Spins are opposed in all of the Y1–Y2 pairs at 3.68 Å and in none at 3.77 Å. The spins form alternating (012) layers, 1.7 Å apart. Only some starts reach its moments, and DFT often gives such a metal moments that the real one lacks, so this one's may not be real.", "This is the lowest state found from eight collinear starts. The list's distances and energies, per Y, are from rougher runs with fewer k-points, on the structure relaxed from parallel spins. With the two compared states relaxed and with the full k-points, this state lies 12.2 meV per Y below the state without moments."]}}